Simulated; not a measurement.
{"formula": "Sr2ZnGe2OS6", "space_group": "P-42_1m", "property": "lattice thermal conductivity", "of": {"temperature_K": 300}, "method": {"name": "the phonons' Boltzmann equation with three-phonon, four-phonon and isotope scattering, and wave-like tunnelling between branches, on forces from r²SCAN", "program": "The DFT code, phono3py 4.13 and FourPhonon 1.3, with our own scripts for the force constants", "known_error": "In our test of r²SCAN near 300 K on 44 crystals that are bonded in three dimensions, it lay typically 13% above single crystals' measured values and 50% above polycrystals', and one in ten was off by a factor of 2."}, "notes": ["The conductivity is a mean over directions, for the perfect lattice as it is at 0 K, whether or not that survives to this temperature.", "The force constants were fitted to the forces in 58 randomly displaced supercells, with Born charges found by perturbation theory with r²SCAN.", "The strongest bonds set the cubic forces' share, which says little of a loosely held atom.", "The carriers' medians are weighted by the heat that each mode carries, and that of the free path needn't be the product of the other two. These medians follow whichever modes still carry the heat, so more scattering can raise them.", "Branches are counted from the lowest at each wavevector.", "The phonons' mesh has 225 wavevectors, and a listed mode's share of the heat is that of all its equivalent wavevectors together. The modes nearest Γ also stand for the longer waves that the mesh misses, so their shares, and those of the lowest frequencies, depend on the mesh.", "Tunnelling between branches is in the conductivity, and is left out of the shares of the heat and of the medians.", "The grains' walls are taken to scatter every phonon.", "An element's sites are numbered in the order in which the structure lists them.", "Wavevectors q are in the reciprocal axes of the conventional cell.", "The remaining notes are on the crystal's structure and ground state.", "The gap in r²SCAN is typically 20 to 30% too narrow, by our tests."], "structure": {"cell": {"a": 9.443, "c": 6.205}, "sites": [["Sr", "4e", 0.1584, 0.6584, 0.4998], ["Zn", "2a", 0, 0, 0], ["Ge", "4e", 0.3735, 0.8735, 0.0768], ["O", "2c", 0, 0.5, 0.8047], ["S", "4e", 0.3658, 0.8658, 0.7306], ["S", "8f", 0.0625, 0.1759, 0.7568]], "relaxed_in": "r²SCAN", "starting_structure": "a measured one from the Crystallography Open Database"}, "values": {"conductivity_W_per_m_K": 2.0, "conductivity_by_axis_W_per_m_K": {"a": 2.0, "b": 2.0, "c": 1.9}, "isotopically_pure_conductivity_W_per_m_K": 2.0, "conductivity_in_100_nm_grains_W_per_m_K": 1.3, "frequency_below_which_heat_is_carried_in_100_nm_grains_cm-1": {"50%": 43, "90%": 117}, "percent_of_heat_by_the_lowest_three_branches_in_100_nm_grains": 70, "lattice_thermal_diffusivity_mm2_per_s": 1.2, "isochoric_heat_capacity_MJ_per_m3_K": 1.59, "heat_carriers": {"median_free_path_nm": 46, "median_speed_km_per_s": 2.4, "median_lifetime_ps": 16, "percent_of_heat_capacity_that_carries_half_the_heat": 0.46}, "frequency_below_which_heat_is_carried_cm-1": {"50%": 37, "90%": 93}, "percent_of_heat_by_frequency_cm-1": {"0 to 20": 11, "20 to 40": 45, "40 to 60": 25, "60 to 80": 6, "80 to 100": 4, "100 to 120": 3, "120 to 140": 1, "over 140": 5}, "percent_of_heat_by_branch": {"1": 21, "2": 36, "3": 24, "4": 2, "5": 1, "6": 1, "7 to 72": 16}, "modes_that_carry_the_most_heat": [{"branch": 3, "at": "q = (1/5, 0, 0)", "equivalent_wavevectors": 4, "frequency_cm-1": 34, "speed_km_per_s": 4.5, "lifetime_ps": 29, "percent_of_heat": 8.8}, {"branch": 2, "at": "q = (1/5, 0, 1/9)", "equivalent_wavevectors": 8, "frequency_cm-1": 26, "speed_km_per_s": 2.6, "lifetime_ps": 52, "percent_of_heat": 8.7}, {"branch": 2, "at": "q = (1/5, 0, 0)", "equivalent_wavevectors": 4, "frequency_cm-1": 19, "speed_km_per_s": 2.6, "lifetime_ps": 55, "percent_of_heat": 5.8}, {"branch": 3, "at": "q = (1/5, 0, 1/9)", "equivalent_wavevectors": 8, "frequency_cm-1": 42, "speed_km_per_s": 4.3, "lifetime_ps": 9.4, "percent_of_heat": 4.2}, {"branch": 2, "at": "q = (1/5, 1/5, 0)", "equivalent_wavevectors": 4, "frequency_cm-1": 26, "speed_km_per_s": 2.4, "lifetime_ps": 48, "percent_of_heat": 3.6}, {"branch": 3, "at": "q = (0, 0, 1/9)", "equivalent_wavevectors": 2, "frequency_cm-1": 29, "speed_km_per_s": 4.8, "lifetime_ps": 26, "percent_of_heat": 3.5}, {"branch": 2, "at": "q = (1/5, 1/5, 1/9)", "equivalent_wavevectors": 8, "frequency_cm-1": 32, "speed_km_per_s": 2.6, "lifetime_ps": 24, "percent_of_heat": 3.5}, {"branch": 1, "at": "q = (1/5, 0, 1/9)", "equivalent_wavevectors": 8, "frequency_cm-1": 24, "speed_km_per_s": 2.5, "lifetime_ps": 23, "percent_of_heat": 3.4}], "heat_capacity_weighted_anharmonic_linewidth_percent_of_frequency": 2.4, "cubic_forces_at_classical_thermal_displacements_percent_of_harmonic": 18, "four_phonon_percent_of_heat_carrying_phonons_scattering": 10, "tunnelling_percent_of_conductivity": 10}, "ground_state": {"method": "r²SCAN", "program": "dft", "energy_above_hull_meV_per_atom": 0, "magnetic_order": "none"}, "notes_on_the_results": {"notes": ["The conductivity would be 10% higher without four-phonon scattering, and unchanged in the relaxation-time approximation.", "Our own correction for the longest sound waves, which phono3py's mesh samples poorly, gives 18% of the conductivity.", "Tunnelling isn't calculated again for the mean values without four-phonon scattering, with one isotope of each element and in grains, but is held at 0.20 W/(m K).", "By the fitted force constants, the lowest optical mode at Γ is 61 cm⁻¹, moving the atoms mostly perpendicular to c, with 28% of its kinetic energy on Ge, 25% on Sr, 24% on S (22% on S2), 12% on Zn and 11% on O; and the lowest mode of the waves that double the cell, at X, is 43 cm⁻¹, with 33% of its kinetic energy on Sr, 28% on S (20% on S2), 25% on Ge and 10% on Zn.", "A separate calculation of its harmonic spectrum, by frozen waves, found no imaginary mode at its own wavevectors."]}, "run_times": {"this_property": ["Drawing of randomly displaced supercells: 2 s on 4 vCPUs (AMD EPYC).", "r²SCAN single point, 58 runs: from 11 s (72 atoms, 4 k-points) to 40 s (120 atoms, 4 k-points) on 16 vCPUs (AMD EPYC), summing to 20 min.", "r²SCAN single point, 4 runs (72 atoms, 2 k-points): 16 to 28 s each on 4 vCPUs (AMD EPYC), summing to 96 s.", "r²SCAN DFPT permittivity and Born charges with their ground state (24 atoms, 24 k-points, further k-points of its own for the field's response): 32 s on 16 vCPUs (AMD EPYC).", "phono3py and FourPhonon, phonon Boltzmann transport with three-phonon scattering and randomly sampled four-phonon processes, after a fit of force constants to given forces (24 atoms, 225 three-phonon q-points): 3.7 min on 16 vCPUs (AMD EPYC).", "Together these used 6.4 vCPU-hours."]}}